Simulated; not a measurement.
{"film": "NiAl", "face": "NiAl(100)", "precursor": "Ni(CH2CHCH2)Cp", "co_reactants": ["AlCl3", "H2"], "abbreviations": {"CpH": "cyclopentadiene, C5H6", "Cp": "cyclopentadienyl, C5H5"}, "about": "A calculated cycle of thermal atomic layer deposition (ALD), in growth on one face of the film itself, so it says nothing of nucleation on another material. Its values are calculated, and use a measurement only where they say so. The precursor and the process may never have been tried, and volatility wasn't calculated. * marks an adsorbed species, (g) a gas and (s) a solid. Formulas show which atoms are joined, and no multiple bonds.", "caveat": "In rev-vdW-DF2's tests of this slab with Cl, CO and an adatom, a finer k-mesh than the energies' moved an energy of adsorption by up to 0.02 eV (1.4%), a wider cell (where the site was the same) by 0.007 eV (0.4%), and more held layers by 0.03 eV (1.9%), where the percentages are of those energies' mean size.", "series": ["Thermal ALD on NiAl(100) with AlCl3 and then H2, in which the metal's precursor changes", "Thermal ALD on NiAl(100) from Ni(CH2CHCH2)Cp, in which the co-reactant changes", "Thermal ALD from Ni(CH2CHCH2)Cp and AlCl3 and then H2, in which the film or its face changes"], "conditions": "Ni(CH2CHCH2)Cp at 10 Pa for 2 s, then AlCl3 at 100 Pa for 10 s, then H2 at 100 Pa for 10 s, each followed by 5 s in vacuum. Single AlCl3 units are in equilibrium with larger molecules, which are taken to land as such units with no barrier.", "method": {"slab": "The slab was cut from the crystal at rev-vdW-DF2's lattice (a = 2.881 Å), and is 8.6 Å thick, with its lowest 57% of atoms held and Al outermost. In rev-vdW-DF2 its surface energy is 26% above that of the lowest face that was tried, (110), at chemical potentials midway between those of the film's equilibria with its two neighbouring solids.", "dft": "Plane-wave PAW DFT in our DFT code. Each adsorbed fragment and each step was calculated alone on a slab about 11 to 14 Å wide. Learned potentials proposed poses and paths, and rev-vdW-DF2 gave the structures and the adsorbates' harmonic vibrations. r²SCAN+rVV10, optB88-vdW and RPBE are single points on those. optB88-vdW is close kin to rev-vdW-DF2, so their agreement shows little. RPBE has no dispersion, and can leave a molecule unbound on those structures, which acts as a false barrier to its landing, so its kinetics means little for bulky precursors.", "network": "The steps were listed by rule: the loss of each ligand, the scissions of small fragments, chosen transfers of H and of ligands, and the ways to volatile products. A step outside that list may be faster. A metal complex or silane that any of our cycles doses is taken only in the pose in which it lands, even where a step makes it on the face. Some have a form that is lower by 0.2 to about 2 eV, so such a step can be far too slow. A larger ligand breaks down only by the one or two routes that a rough search with the learned potential PET-MAD found easiest, and takes H in one order. That choice matters: for one Ru precursor, adding other cycles' carbon fragments cut the growth 7 to 600 times, and the precursor's own deposition thousands of times. The co-reactant by itself runs on all this cycle's steps, which depend on the precursor's ligands, so its own deposit, and whether growth counts as self-limited, can differ greatly between cycles on one face.", "rates": "Harmonic transition-state theory, on the adsorbates' own modes less a saddle's lowest, with those under 50 cm⁻¹ raised to that, and ideal gases with their full entropy. There's no tunnelling, and equivalent paths count once. Diffusion and a molecule's landing in its adsorbed state are assumed to have no barrier. An atom joins or leaves a solid, with no barrier, as a bare adatom. On a flat face a lone one usually lies well above the solid, so the last ligand may leave more easily at a real step or island. A metal atom can also do so with one of the face's O, as at a kink, and in a further run with one halogen. Either can give etching, which may or may not be real. Where DFT's layers of a compound film's own elements, or of Al or Zn, gather into islands, atoms also pass straight between those and the solids, which can speed etching as well as growth, though a step's values are a lone adatom's. Other atoms first have to leave theirs.", "simulation": "Our own mean-field rate equations, with 15 sites a nm² and nothing fitted to measurements, ran from the clean face for up to 100 cycles. Residues can go on building up for thousands, so even a growth that isn't marked as still changing may later fall, or stop. By-products never return, one with a metal, Si or B but no C or H leaves no faster than its vapour pressure in that functional allows (where it isn't also a reactant, and the calculated solids and 100 Pa of O2 can make it up; RPBE's is often many powers of ten above the others', and can give false etching), and the face keeps its structure. In a cycle, residues stay on top and block the face, and a solid that their chemical potentials favour is only noted. The precursor was also run by itself, on the steps that all its cycles on this face share, and once more with its metal's carbides, nitrides, oxides and phosphides free to grow and one atomic layer of the film within reach. Any carbon of its own can also become graphite, with no barrier, in a third such run, and in no other. In those three its own O, and its N except on a nitride, are crowded as its other fragments are. No other solid has a surface of its own, so the model can miss the growth of an oxide that ends a real window. The cycles ended sooner only where they repeated exactly, or were very slow to integrate. Any others are marked as still changing if their deposit varied by over 5% plus 0.005 atoms a nm² in the last 30, unless they swing. A swing's mean can depend on the time steps. The metal and each calculated compound of the film's two elements can grow, with no barrier to nucleation or to mixing, though a bare metal atom reaches a compound only through its pure solid, and one atomic layer of the earlier film can react in each cycle, or in the whole of a reactant's run by itself. Many windows rest on that depth. Bare foreign adatoms that are under 1e-20 a site name no solid, unless the face also holds islands of them, or bare carbon chains.", "crowding": "A fragment's binding weakens as in DFT's layers of it, or of one with the same two or more atoms other than H, and steeply beyond the densest, which a small cell can make too sharp for a large ligand. Any other, and NH3, is raised by the layer's spreading pressure times its van der Waals footprint, and if it's volatile by at most its binding. Any attraction in DFT's layers is left out, unless single atoms gather into islands. A gas with a calculated vapour pressure counts as volatile above 1e-4 Pa, a sharp switch that can itself start or stop the growth. Only this cycle's own layers lend their curves, so another cycle on this face may crowd the same fragment differently. A molecule that may lie on top of the layer takes almost no room, so one that evaporates slowly can pile up past a layer. A metal complex's saddle is raised as its reactants are, and any other by the mean of its two sides. There are no hydrogen bonds between unlike species, so NH3 and H2O are hindered too much. In 5678 of our rev-vdW-DF2 calculations of a fragment or a saddle in a layer of another, made after this rule was chosen, the mean rise was 0.52 eV, and 0.80 eV by this rule, whose mean error was 0.50 eV (77% of the rises' mean size). 40% of those layers were of O, CO, Cl or F, and 75% on pure metals. A full layer can jam, since a step's products need their whole size in it, which can give a false lack of growth. Growth can be very sensitive to those sizes: making one residue 7% smaller cut one cycle's a hundredfold, and giving fragments that differ only in H their own sizes, in place of one, moved some onsets by over 200 K, in several functionals alike. The model also assumes that H crowds only H, that bare metal atoms crowd only each other, that a co-reactant's own O, N, halogen, Si, B, Al or Zn species crowd only each other (but for O beside a halide or oxide precursor), and that all the rest crowd each other. In DFT's layers those groups do crowd each other. The assumption stands in for a real layer's defects and for reactions on top of it, so the groups' amounts can add up to more than a real face holds. One further run has a single group. Where a layer was calculated in two cells, and its lone fragment binds more strongly in the wider one than in the narrower, that gain is left out, as is any smaller repulsion."}, "checks_against_measurements": ["This model missed our pass mark against published processes (70% of each outcome right, and temperatures within 50 K, better than guessing their median and 75% in order). So did an earlier version, whose cases guided its changes. It ran at its own doses, on flat faces, and is fitted to no case, but wasn't built blind to any. Growth counted, self-limited or not, at any temperature that the paper tried, unless one foreign solid stayed favoured. The figures are rev-vdW-DF2's. Its new cases are too few for a pass. Of 6 processes that grew the metal, it grew it in 3, but all of those are just old cases with one more dose. In 6 that grew an oxide or a nitride, it grew no metal, but nothing else either. For 7 precursors, its temperatures of decomposition were a mean 219 K from the published ones (42% of the absolute temperature; +162 K with its sign), or 120 K (23%; +40 K) if their carbon can become graphite, against 85 K for guessing their median. Many of the published ones are only upper bounds, and one is disputed. On the old cases, which are no test of the changes, it grew the metal in 19 of the 24 that did (RPBE in 4, and rev-vdW-DF2 in 2 if every adsorbate crowds every other), and wrongly in 3 of the 11 that didn't. It was off by 78 K (16%; +58 K) in 18 lowest reported temperatures of growth, against 47 K for guessing, and by 267 K (50%; +255 K) in 8 of decomposition, or 126 K (24%; +37 K) with graphite, against 86 K. Temperatures outside 50 to 650 °C count as those ends, and without graphite 9 of the 15 precursors didn't decompose below 650 °C. Most of the processes that grew the metal burn the ligands of Ru, Rh or Ir, and none confirms the model's growth from a chloride, or of a silicide or an aluminide.", "The model also missed our pass mark on published processes for Co, Cu, Ni, Pt, W and four nitrides, with no silicide or aluminide among them. They were listed beforehand, but the model was then changed after runs on closely related cycles, and a few weren't calculated. In rev-vdW-DF2 it grew the metal in 13 of 15 that did (7 if every adsorbate crowds every other, and 4 in RPBE), though two of those were only a Cu precursor's own decomposition. The count stayed at 13 until more of nitrogen's steps were added, which made it 14, but that came after these results had been seen, so the gain is no test. It grew the metal in just 2 of 12 more that had been set aside as poorer tests. It grew a conducting nitride in 2 of 10 that did, and only from 450 °C. Of 28 that gave an oxide, another nitride or nothing, it wrongly grew the conductor in 11 (4 with that crowding), and nothing in 14. With O₂ or O₃ as the only co-reactant, all 12 processes of Co, Cu, Ni and W really gave oxides, but it gave the metal in 7. It was off by a mean 122 K (23% of the absolute temperature; +89 K with its sign) in 11 lowest reported temperatures of growth, most of all on the nitrides, against 79 K for guessing their median. In 11 temperatures of decomposition, many only bounds and none on Cu or Ni, it was off by 264 K (51%; +264 K), or 135 K (26%; +84 K) with graphite, against 66 K. Those figures count as 650 °C the 2 that didn't grow below that, and the 7 that didn't decompose (1 with graphite).", "Against the tabulated enthalpies of 26 whole reactions of 12 precursors (halides, carbonyls and RuO₄), for each molecule of precursor, the mean absolute error was 1.57 eV (47% of the mean size) in rev-vdW-DF2, 1.59 (47%) in r²SCAN+rVV10, 1.94 (57%) in optB88-vdW and 1.76 (52%) in RPBE. Every one was too far uphill in every method, so the methods' spread doesn't show this error. VASP repeated three of them in all but RPBE, and was a further 0.05 to 0.36 eV uphill (2% to 13% of the error). In rev-vdW-DF2, 93 differences between them of over 0.3 eV (5.1 on average) were 15% off, and 95% had the right sign. So rev-vdW-DF2 missed our pass mark (0.5 eV and 15%). For 3 that burn two precursors' ligands, the mean absolute error was 5.53 eV (8.9% of the mean size) in rev-vdW-DF2, 4.46 (7.1%) in r²SCAN+rVV10, 5.67 (9.1%) in optB88-vdW and 4.88 (7.8%) in RPBE. So rev-vdW-DF2 missed our pass mark (the same).", "Against 15 barriers of small molecules on Ru, Rh, Ir and NiAl, derived from measurements (three are those of functionals that match molecular beams, one of them RPBE), the mean absolute error was 0.41 eV (46% of the mean size) in rev-vdW-DF2, 0.50 (55%) in r²SCAN+rVV10, 0.35 (39%) in optB88-vdW and 0.16 (18%) in RPBE. On average rev-vdW-DF2 put the 7 from the gas 0.56 eV (77%) too low, the 5 splittings on the surface 0.29 eV (31%) too low and the 3 recombinations 0.28 eV (22%) too high. In rev-vdW-DF2, 29 differences between them of over 0.2 eV (0.87 on average) were 58% off, and 86% had the right sign. So rev-vdW-DF2 missed our pass mark (0.2 eV and 25%, with differences under 50% off and 85% right in sign). RPBE met it. Trends between faces are barely tested. No measured case had a halogen, a precursor or a large ligand, or was on Mo or a silicide.", "Against 9 binding energies of H, O and small molecules on Ru, Rh and Ir, derived from measurements, the mean absolute error was 0.33 eV (29% of the mean size) in rev-vdW-DF2, 0.49 (43%) in r²SCAN+rVV10, 0.33 (29%) in optB88-vdW and 0.29 (25%) in RPBE. In rev-vdW-DF2, all of them were too strong. RPBE's error is mostly that of NH₃ and two alkanes, which it binds too weakly or not at all. In rev-vdW-DF2, 7 differences between them of over 0.2 eV (0.61 on average) were 25% off, and 100% had the right sign. So rev-vdW-DF2 missed our pass mark (0.2 eV and 25%, with differences under 50% off and 85% right in sign). Trends between faces are barely tested. No measured case had a halogen, a precursor or a large ligand, or was on Mo or a compound."], "this_network": {"fragments": 68, "steps": {"with a saddle": 91, "with no saddle on their lowest proposed path": 4, "with an estimated top": 2, "dropped, since a fragment of theirs falls apart by itself": 2, "left out for want of a value": 1}, "layers": 13, "left_out": ["AlCl* + H* → Al* + HCl*"]}, "how_steps_are_given": "Each functional's list is the reaction energy and the barrier (electronic, in eV), and log10 of the rate constant per second at 200, 300 and 400 °C. All are for the bare face, and count from reactants that lie apart, so crowding changes them. A rate is the constant times each reactant's coverage, and a landing's is for one site at its dose's pressure. The bonds and the prefactor are rev-vdW-DF2's, and the prefactor goes with the electronic barrier at 300 °C. The lists of fastest steps rank only scissions, chosen transfers and desorption, and not additions or most other reverse steps, which may be faster.", "cycle": {"simulation": "rev-vdW-DF2's at 375 °C", "outcome": "self-limited growth, off the film's composition, with solid C favoured", "its last cycle's balance for each Ni atom, to two figures, without traces but with side reactions, which an endless supply of gas can make huge": "Ni(CH2CHCH2)Cp(g) + 1.5 AlCl3(g) + 2.6 H2(g) → 0.19 Ni5Al3(s) + 0.033 NiAl(s) + 0.87 AlCp(g) + 0.23 CpH(g) + 0.8 C2H2(g) + 0.75 CH4(g) + 4.6 HCl(g)", "route": "One closed route along that cycle's net flows, for one unit of Ni5Al3. Others run beside it, so its net reaction needn't be the balance.", "net": {"reaction": "5 Ni(CH2CHCH2)Cp(g) + 8 AlCl3(g) + 29/2 H2(g) → Ni5Al3(s) + 5 AlCp(g) + 5 C2H2(g) + 5 CH4(g) + 24 HCl(g)", "electronic energy, and free energy at 200, 300 and 400 °C with each gas at 1 bar, in eV": {"rev-vdW-DF2": [26.56, 18.2, 16.46, 14.76], "r²SCAN+rVV10": [29.31, 20.94, 19.21, 17.5], "optB88-vdW": [27.79, 19.42, 17.68, 15.98], "RPBE": [24.4, 16.03, 14.3, 12.59]}, "agreement": "The functionals agree on the sign at 300 °C, where they differ by up to 4.91 eV, or 29% of its mean size.", "by_other_methods": {"about": "Enthalpy at 298 K, partly from measurement. The gases and the solid's free atoms are in each method, in Gaussians, with rev-vdW-DF2's vibrations. The atoms condense by their elements' measured enthalpies of sublimation (CRC Handbook, 2000), and a compound forms from its elements in rev-vdW-DF2. It has no spin–orbit coupling, whose lowering of a heavy atom would put deposition further downhill. No rate or simulation uses it. Against the tabulated enthalpies of 12 reductions of gaseous halides and oxides by H₂, the mean absolute error was 0.46 eV (20% of the mean size) in ωB97M-V, 0.55 (23%) in ωB97M(2) and 0.35 (15%) in CCSD(T). So ωB97M-V missed our pass mark (0.5 eV and 15%). On the 26 reactions by which the slabs' methods were checked, the mean absolute error was 0.72 eV (21% of the mean size) in ωB97M-V, 0.85 (25%) in ωB97M(2) and 0.32 (9.4%) in CCSD(T). On the 3 that burn ligands, the mean absolute error was 1.68 eV (2.7% of the mean size) in ωB97M-V, 1.68 (2.7%) in ωB97M(2) and 0.32 (2.1%) in CCSD(T) (on the 1 that gave a value). No scored case had Rh or Ir. The double hybrid ωB97M(2) can break down on Ni and Co complexes: it gives 4.0 eV for Ni(CO)4 → Ni + 4 CO, over twice CCSD(T)'s 1.9. No scored case had Co.", "enthalpy_at_25_°C_eV": {"CCSD(T)": 28.79, "ωB97M-V": 23.02, "ωB97M(2)": 32.56}}}, "doses": [{"dose": "Ni(CH2CHCH2)Cp", "sum": "5 NiAl(s) + 5 Ni(CH2CHCH2)Cp(g) → 5 AlCp(g) + 10 Ni* + 5 CHCHCH* + 5 H2(g)", "steps": [{"step": "Ni(CH2CHCH2)Cp(g) → Ni(CH2CHCH2)(Cp)*", "times": "5", "rev-vdW-DF2": [-3.69, 0.0, 3.8, 3.8, 3.7], "r²SCAN+rVV10": [-3.88, 0.0, 3.8, 3.8, 3.7], "optB88-vdW": [-3.78, 0.0, 3.8, 3.8, 3.7], "RPBE": [-1.91, 0.0, 3.8, 3.8, 3.7]}, {"step": "Ni(CH2CHCH2)(Cp)* → Ni(CH2CHCH2)* + (Cp)*", "times": "5", "rev-vdW-DF2": [-1.24, 0.18, 10.4, 10.9, 11.2], "r²SCAN+rVV10": [-1.31, 0.18, 10.4, 10.9, 11.2], "optB88-vdW": [-1.22, 0.18, 10.5, 10.9, 11.2], "RPBE": [-1.4, 0.02, 12.1, 12.3, 12.4], "bonds_at_the_saddle": "Ni–C 2.69 Å", "log10_prefactor": 12.5}, {"step": "Ni(CH2CHCH2)* → Ni(CH2CHCH)* + H*", "times": "5", "rev-vdW-DF2": [-0.04, 0.85, 5.7, 7.0, 7.9], "r²SCAN+rVV10": [-0.02, 0.91, 5.0, 6.4, 7.4], "optB88-vdW": [-0.12, 0.84, 5.7, 7.0, 7.9], "RPBE": [-0.03, 0.93, 4.8, 6.2, 7.3], "bonds_at_the_saddle": "C–H 1.66 Å", "log10_prefactor": 14.4}, {"step": "Ni(CH2CHCH)* → Ni* + CH2CHCH*", "times": "5", "rev-vdW-DF2": [-0.01, 0.45, 8.5, 9.3, 9.9], "r²SCAN+rVV10": [0.32, 0.66, 6.3, 7.5, 8.3], "optB88-vdW": [-0.15, 0.37, 9.4, 10.0, 10.5], "RPBE": [-0.01, 0.5, 8.0, 8.9, 9.5], "bonds_at_the_saddle": "Ni–C 2.71 Å", "log10_prefactor": 13.3}, {"step": "CH2CHCH* → CHCHCH* + H*", "times": "5", "rev-vdW-DF2": [-0.62, 0.88, 5.4, 6.9, 7.9], "r²SCAN+rVV10": [-0.79, 0.89, 5.3, 6.8, 7.8], "optB88-vdW": [-0.67, 0.88, 5.5, 6.9, 7.9], "RPBE": [-0.6, 0.88, 5.4, 6.9, 7.9], "bonds_at_the_saddle": "C–H 1.64 Å", "log10_prefactor": 14.6}, {"step": "NiAl(s) → Ni(s) + Al*", "times": "5", "reaction_energy_eV": {"rev-vdW-DF2": 0.79, "r²SCAN+rVV10": 0.84, "optB88-vdW": 0.71, "RPBE": 0.78}}, {"step": "Al* + (Cp)* → Al(Cp)*", "times": "5", "rev-vdW-DF2": [0.95, 1.54, -3.4, -0.5, 1.5], "r²SCAN+rVV10": [1.11, 1.71, -5.2, -2.1, 0.2], "optB88-vdW": [0.94, 1.53, -3.3, -0.5, 1.5], "RPBE": [1.07, 1.58, -3.8, -0.9, 1.2], "bonds_at_the_saddle": "Al–C 2.66 Å", "log10_prefactor": 13.0}, {"step": "Al(Cp)* → AlCp(g)", "times": "5", "rev-vdW-DF2": [2.57, 2.57, -9.3, -4.5, -1.2], "r²SCAN+rVV10": [2.79, 2.79, -11.6, -6.4, -2.8], "optB88-vdW": [2.61, 2.61, -9.7, -4.8, -1.4], "RPBE": [1.37, 1.37, 3.5, 6.0, 7.8], "log10_prefactor": 18.1}, {"step": "Ni(s) → Ni*", "times": "5", "reaction_energy_eV": {"rev-vdW-DF2": -0.21, "r²SCAN+rVV10": 0.05, "optB88-vdW": -0.28, "RPBE": -0.38}}, {"step": "2 H* → H2*", "times": "5", "rev-vdW-DF2": [1.0, 1.2, 0.7, 2.9, 4.5], "r²SCAN+rVV10": [1.13, 1.35, -0.9, 1.6, 3.4], "optB88-vdW": [1.07, 1.28, -0.2, 2.2, 3.9], "RPBE": [0.84, 1.16, 1.1, 3.3, 4.8], "bonds_at_the_saddle": "H–H 0.83 Å", "log10_prefactor": 13.5}, {"step": "H2* → H2(g)", "times": "5", "rev-vdW-DF2": [0.04, 0.04, 11.3, 11.2, 11.1], "r²SCAN+rVV10": [0.03, 0.03, 11.4, 11.3, 11.2], "optB88-vdW": [0.05, 0.05, 11.2, 11.1, 11.0], "RPBE": [0.0, 0.0, 11.7, 11.5, 11.4], "log10_prefactor": 11.5}]}, {"dose": "AlCl3", "sum": "8 AlCl3(g) + 10 Ni* + 5 CHCHCH* → Ni5Al3(s) + 5 NiAl(s) + 5 C2H2(g) + 5 HCl(g) + 19 Cl* + 5 C*", "steps": [{"step": "AlCl3(g) → AlCl3*", "times": "8", "rev-vdW-DF2": [-2.74, 0.0, 4.0, 4.7, 4.8], "r²SCAN+rVV10": [-2.91, 0.0, 3.1, 4.2, 4.7], "optB88-vdW": [-2.8, 0.0, 3.8, 4.7, 4.8], "RPBE": [-1.88, 0.0, 4.8, 4.8, 4.8]}, {"step": "AlCl3* → AlCl2* + Cl*", "times": "8", "rev-vdW-DF2": [-0.01, 0.26, 10.3, 10.7, 11.1], "r²SCAN+rVV10": [0.01, 0.34, 9.5, 10.1, 10.5], "optB88-vdW": [0.01, 0.26, 10.3, 10.8, 11.2], "RPBE": [-0.06, 0.24, 10.5, 11.0, 11.3], "bonds_at_the_saddle": "Al–Cl 3.29 Å", "log10_prefactor": 13.1}, {"step": "AlCl2* → AlCl* + Cl*", "times": "8", "rev-vdW-DF2": [-0.57, 0.14, 11.5, 11.7, 11.9], "r²SCAN+rVV10": [-0.63, 0.2, 10.8, 11.1, 11.4], "optB88-vdW": [-0.57, 0.12, 11.7, 11.9, 12.1], "RPBE": [-0.66, 0.12, 11.6, 11.8, 12.0], "bonds_at_the_saddle": "Al–Cl 3.02 Å", "log10_prefactor": 12.9}, {"step": "CHCHCH* → CHCHC* + H*", "times": "5", "rev-vdW-DF2": [1.02, 2.05, -6.8, -3.3, -0.8], "r²SCAN+rVV10": [1.07, 2.21, -8.5, -4.7, -2.0], "optB88-vdW": [0.99, 2.07, -7.0, -3.5, -1.0], "RPBE": [1.14, 2.11, -7.4, -3.8, -1.3], "bonds_at_the_saddle": "C–H 1.82 Å", "log10_prefactor": 14.8}, {"step": "CHCHC* → C2H2* + C*", "times": "5", "rev-vdW-DF2": [-0.84, 0.97, 2.9, 4.6, 5.8], "r²SCAN+rVV10": [-0.87, 0.99, 2.7, 4.5, 5.7], "optB88-vdW": [-0.9, 0.96, 3.0, 4.7, 5.9], "RPBE": [-0.83, 1.02, 2.4, 4.2, 5.5], "bonds_at_the_saddle": "C–C 2.05 Å", "log10_prefactor": 13.2}, {"step": "C2H2* → C2H2(g)", "times": "5", "rev-vdW-DF2": [3.11, 3.11, -15.7, -10.0, -6.0], "r²SCAN+rVV10": [3.21, 3.21, -16.8, -10.9, -6.8], "optB88-vdW": [3.15, 3.15, -16.2, -10.4, -6.3], "RPBE": [2.53, 2.53, -9.6, -5.0, -1.7], "log10_prefactor": 17.3}, {"step": "AlCl* → Al* + Cl*", "times": "8", "rev-vdW-DF2": [-0.31, 0.47, 7.3, 8.2, 8.8], "r²SCAN+rVV10": [-0.38, 0.57, 6.3, 7.3, 8.1], "optB88-vdW": [-0.29, 0.5, 7.0, 7.9, 8.6], "RPBE": [-0.03, 0.78, 4.0, 5.5, 6.5], "bonds_at_the_saddle": "Al–Cl 3.07 Å", "log10_prefactor": 12.3}, {"step": "Cl* + H* → HCl(g)", "times": "5", "note": "No minimum was found for HCl*, whose pieces stand for it.", "rev-vdW-DF2": [2.56, 2.56, -11.8, -7.1, -3.9], "r²SCAN+rVV10": [2.76, 2.76, -13.9, -8.9, -5.4], "optB88-vdW": [2.67, 2.67, -13.0, -8.1, -4.7], "RPBE": [2.1, 2.1, -6.9, -3.1, -0.4], "log10_prefactor": 15.4}, {"step": "Ni* → Ni(s)", "times": "10", "reaction_energy_eV": {"rev-vdW-DF2": 0.21, "r²SCAN+rVV10": -0.05, "optB88-vdW": 0.28, "RPBE": 0.38}}, {"step": "Ni(s) + Al* → NiAl(s)", "times": "10", "reaction_energy_eV": {"rev-vdW-DF2": -0.79, "r²SCAN+rVV10": -0.84, "optB88-vdW": -0.71, "RPBE": -0.78}}, {"step": "5/2 NiAl(s) → 1/2 Ni5Al3(s) + Al*", "times": "2", "reaction_energy_eV": {"rev-vdW-DF2": 0.49, "r²SCAN+rVV10": 0.64, "optB88-vdW": 0.39, "RPBE": 0.51}}]}, {"dose": "H2", "sum": "39/2 H2(g) + 19 Cl* + 5 C* → 5 CH4(g) + 19 HCl(g)", "steps": [{"step": "H2(g) → H2*", "times": "39/2", "rev-vdW-DF2": [-0.04, 0.0, 5.8, 5.7, 5.7], "r²SCAN+rVV10": [-0.03, 0.0, 5.8, 5.7, 5.7], "optB88-vdW": [-0.05, 0.0, 5.8, 5.7, 5.7], "RPBE": [0.0, 0.0, 5.8, 5.7, 5.7]}, {"step": "H2* → 2 H*", "times": "39/2", "rev-vdW-DF2": [-1.0, 0.2, 8.2, 8.5, 8.6], "r²SCAN+rVV10": [-1.13, 0.22, 7.9, 8.3, 8.5], "optB88-vdW": [-1.07, 0.22, 8.0, 8.3, 8.5], "RPBE": [-0.84, 0.32, 6.9, 7.4, 7.7], "bonds_at_the_saddle": "H–H 0.83 Å", "log10_prefactor": 10.2}, {"step": "Cl* + H* → HCl(g)", "times": "19", "values": "as above"}, {"step": "C* + H* → CH*", "times": "5", "rev-vdW-DF2": [0.13, 1.58, -3.3, -0.4, 1.6], "r²SCAN+rVV10": [0.22, 1.69, -4.5, -1.4, 0.8], "optB88-vdW": [0.16, 1.65, -4.1, -1.1, 1.1], "RPBE": [-0.04, 1.6, -3.5, -0.6, 1.5], "bonds_at_the_saddle": "C–H 1.73 Å", "log10_prefactor": 13.5}, {"step": "CH* + H* → CH2*", "times": "5", "rev-vdW-DF2": [-0.05, 1.6, -3.2, -0.3, 1.7], "r²SCAN+rVV10": [-0.01, 1.75, -4.9, -1.7, 0.6], "optB88-vdW": [-0.02, 1.65, -3.8, -0.8, 1.3], "RPBE": [-0.07, 1.65, -3.8, -0.8, 1.3], "bonds_at_the_saddle": "C–H 1.61 Å", "log10_prefactor": 13.7}, {"step": "CH2* + H* → CH3*", "times": "5", "rev-vdW-DF2": [0.2, 1.49, -2.5, 0.2, 2.2], "r²SCAN+rVV10": [0.18, 1.53, -2.9, -0.1, 1.9], "optB88-vdW": [0.26, 1.6, -3.6, -0.7, 1.4], "RPBE": [0.08, 1.49, -2.4, 0.3, 2.2], "bonds_at_the_saddle": "C–H 1.59 Å", "log10_prefactor": 13.4}, {"step": "CH3* + H* → CH4*", "times": "5", "rev-vdW-DF2": [0.66, 1.57, -4.2, -1.4, 0.6], "r²SCAN+rVV10": [0.74, 1.69, -5.4, -2.4, -0.2], "optB88-vdW": [0.73, 1.69, -5.5, -2.4, -0.2], "RPBE": [0.4, 1.58, -4.4, -1.5, 0.6], "bonds_at_the_saddle": "C–H 1.44 Å", "log10_prefactor": 12.4}, {"step": "CH4* → CH4(g)", "times": "5", "rev-vdW-DF2": [0.1, 0.1, 11.6, 11.6, 11.5], "r²SCAN+rVV10": [0.11, 0.11, 11.5, 11.5, 11.5], "optB88-vdW": [0.13, 0.13, 11.2, 11.3, 11.3], "RPBE": [-0.04, 0.0, 13.0, 12.8, 12.6], "log10_prefactor": 12.5}]}]}, "competing_reactions": {"fastest_steps_of_each_reactant_and_ligand": {"Ni(CH2CHCH2)(Cp)*": [{"step": "Ni(CH2CHCH2)(Cp)* → Ni(Cp)* + CH2CHCH2*", "rev-vdW-DF2": [-1.28, 0.13, 11.3, 11.5, 11.6], "r²SCAN+rVV10": [-1.33, 0.15, 11.1, 11.3, 11.5], "optB88-vdW": [-1.28, 0.11, 11.5, 11.7, 11.8], "RPBE": [-1.71, 0.19, 10.7, 11.0, 11.2], "bonds_at_the_saddle": "Ni–C 3.27 Å", "log10_prefactor": 12.6}, {"step": "Ni(CH2CHCH2)(Cp)* → Ni(CH2CHCH2)* + (Cp)*", "values": "as above"}, {"step": "Ni(CH2CHCH2)(Cp)* → Ni(CH2CHCH)(Cp)* + H*", "rev-vdW-DF2": [-0.39, 0.78, 5.1, 6.4, 7.3], "r²SCAN+rVV10": [-0.42, 0.88, 4.0, 5.5, 6.6], "optB88-vdW": [-0.43, 0.75, 5.4, 6.7, 7.5], "RPBE": [-0.36, 0.68, 6.1, 7.2, 8.0], "bonds_at_the_saddle": "C–H 1.42 Å", "log10_prefactor": 13.3}, {"step": "Ni(CH2CHCH2)(Cp)* → Ni(CH2CHCH2)Cp(g)", "rev-vdW-DF2": [3.69, 3.69, -21.4, -14.4, -9.6], "r²SCAN+rVV10": [3.88, 3.88, -23.5, -16.1, -11.0], "optB88-vdW": [3.78, 3.78, -22.4, -15.2, -10.2], "RPBE": [1.91, 1.91, -2.5, 1.2, 3.7], "log10_prefactor": 18.0}], "AlCl3*": [{"step": "AlCl3* → AlCl2* + Cl*", "values": "as above"}, {"step": "AlCl3* → AlCl3(g)", "rev-vdW-DF2": [2.74, 2.74, -12.0, -7.1, -3.7], "r²SCAN+rVV10": [2.91, 2.91, -13.8, -8.6, -5.0], "optB88-vdW": [2.8, 2.8, -12.7, -7.7, -4.2], "RPBE": [1.88, 1.88, -2.9, 0.4, 2.7], "log10_prefactor": 17.0}], "H2*": [{"step": "H2* → H2(g)", "values": "as above"}, {"step": "H2* → 2 H*", "values": "as above"}], "CH2CHCH2*": [{"step": "CH2CHCH2* → CH2CHCH* + H*", "rev-vdW-DF2": [-0.01, 1.28, 1.6, 3.7, 5.2], "r²SCAN+rVV10": [0.04, 1.34, 1.0, 3.2, 4.8], "optB88-vdW": [-0.06, 1.29, 1.4, 3.6, 5.1], "RPBE": [0.08, 1.29, 1.5, 3.6, 5.1], "bonds_at_the_saddle": "C–H 1.57 Å", "log10_prefactor": 15.0}], "(Cp)*": [{"step": "(Cp)* → cyclo[CCHCHCHCH]* + H*", "rev-vdW-DF2": [0.23, 1.55, -2.0, 0.6, 2.5], "r²SCAN+rVV10": [0.15, 1.56, -2.1, 0.6, 2.5], "optB88-vdW": [0.21, 1.63, -2.8, 0.0, 1.9], "RPBE": [0.24, 1.66, -3.2, -0.3, 1.7], "bonds_at_the_saddle": "C–H 1.52 Å", "log10_prefactor": 14.3}, {"step": "(Cp)* → CHCHCHCHCH*", "rev-vdW-DF2": [0.13, 1.61, -3.2, -0.3, 1.8], "r²SCAN+rVV10": [0.11, 1.66, -3.7, -0.7, 1.4], "optB88-vdW": [0.05, 1.55, -2.5, 0.3, 2.3], "RPBE": [0.16, 1.61, -3.2, -0.3, 1.8], "bonds_at_the_saddle": "C–C 2.47 Å", "log10_prefactor": 13.9}]}, "the_precursor_alone": {"about": "One dose and purge of the precursor on the clean face at 400 °C, in rev-vdW-DF2's simulation.", "gases_given_off_less_taken_up_per_nm2": {"H2(g)": 4.8, "Ni(CH2CHCH2)Cp(g)": -4.7, "AlCp(g)": 4.1, "C2H2(g)": 0.69, "CpH(g)": 0.3, "CH3CHCH2(g)": 0.071}, "left_on_each_nm2": {"Ni*": 7.2, "CHCHCH*": 4.0, "C*": 0.68, "Al(Cp)*": 0.27, "CHCHCHCCH*": 0.079}, "one_of_its_routes": "5/2 NiAl(s) + Ni(CH2CHCH2)Cp(g) → 1/2 Ni5Al3(s) + AlCp(g) + Ni* + CHCHCH* + H2(g)", "steps": [{"step": "Ni(CH2CHCH2)Cp(g) → Ni(CH2CHCH2)(Cp)*", "values": "as above"}, {"step": "Ni(CH2CHCH2)(Cp)* → Ni(CH2CHCH2)* + (Cp)*", "values": "as above"}, {"step": "Ni(CH2CHCH2)* → Ni(CH2CHCH)* + H*", "values": "as above"}, {"step": "Ni(CH2CHCH)* → Ni* + CH2CHCH*", "values": "as above"}, {"step": "CH2CHCH* → CHCHCH* + H*", "values": "as above"}, {"step": "2 H* → H2*", "values": "as above"}, {"step": "H2* → H2(g)", "values": "as above"}, {"step": "5/2 NiAl(s) → 1/2 Ni5Al3(s) + Al*", "values": "as above"}, {"step": "Al* + (Cp)* → Al(Cp)*", "values": "as above"}, {"step": "Al(Cp)* → AlCp(g)", "values": "as above"}]}, "by_thermodynamics": {"about": "Each reactant's most favourable overall reaction by itself or with the film, whatever its rate, among the calculated solids and this network's gases, by rev-vdW-DF2's free energy at 300 °C.", "Ni(CH2CHCH2)Cp": {"reaction": "3/2 NiAl(s) + Ni(CH2CHCH2)Cp(g) → 1/2 Ni5Al3(s) + 11/2 C(s) + 5/2 CH4(g)", "electronic energy, and free energy at 200, 300 and 400 °C with each gas at 1 bar, in eV": {"rev-vdW-DF2": [-4.69, -5.39, -5.53, -5.65], "r²SCAN+rVV10": [-4.73, -5.43, -5.56, -5.68], "optB88-vdW": [-4.82, -5.52, -5.65, -5.78], "RPBE": [-3.86, -4.56, -4.69, -4.82]}, "agreement": "The functionals agree on the sign at 300 °C, where they differ by up to 0.96 eV, or 18% of its mean size."}, "AlCl3": {"reaction": "AlCl3(g) → 1/2 [AlCl3]2(g)", "electronic energy, and free energy at 200, 300 and 400 °C with each gas at 1 bar, in eV": {"rev-vdW-DF2": [-0.63, -0.22, -0.14, -0.06], "r²SCAN+rVV10": [-0.72, -0.3, -0.23, -0.15], "optB88-vdW": [-0.65, -0.24, -0.16, -0.08], "RPBE": [-0.46, -0.05, 0.03, 0.11]}, "agreement": "The functionals disagree on the sign at 300 °C, where they differ by up to 0.26 eV, or 186% of its mean size."}, "H2": "none"}, "decomposition_in_the_gas": {"method": "Single points in Gaussian bases in our DFT code, on PBE0-D3(BJ) structures, for the single steps that a search with the learned potential OrbMol-v2 found likeliest. Saddles have transition-state theory's rates, and bonds that break without one a ceiling, from rejoining at every collision. The rates are for 10 Pa of the vapour in 100 Pa of N2, and are forward ones alone, so less is lost where the products rejoin. Surfaces, chains and routes of several steps aren't counted, and can be far faster. Against 5 measured rates of silanes' and aluminium alkyls' eliminations at high pressure, the rates were off by a mean factor of 18.1 in ωB97M-V, 19.8 in PBE0-D3(BJ) and 86.0 in r²SCAN-D4. As free-energy barriers, in ωB97M-V, 8 differences between them of over 0.2 eV (0.68 on average) were 29% off, and 100% had the right sign. So ωB97M-V missed our pass mark (tenfold, with differences under 50% off and 85% right in sign). No transition metal's rate was checked, nor the slowing at low pressure. These rates aren't in the simulation.", "Ni(CH2CHCH2)Cp": {"fastest_at_400_°C": "Ni(CH2CHCH2)Cp → NiHCp + CH2CCH2", "doubts": ["Some of these results are doubtful; see the notes after them."], "log10 of a ceiling on the calculated channels' forward rate per second at 200, 300 and 400 °C": {"ωB97M-V": [-7.3, -2.6, 0.7], "PBE0-D3(BJ)": [-8.6, -3.6, -0.2], "r²SCAN-D4": [-12.4, -6.8, -2.9], "ωB97M(2)": [-23.1, -15.6, -10.4], "CCSD(T)": [-15.0, -8.9, -4.7]}, "notes_on_the_results": {"doubts": ["The fastest channel, Ni(CH2CHCH2)Cp → NiHCp + CH2CCH2, needs a change of spin, so its real rate may be lower by many powers of ten.", "ωB97M-V's energy of Ni(CH2CHCH2)Cp → NiHCp + CH2CCH2 is 70 kJ/mol below CCSD(T)'s 337 (both electronic), so the main value is unsure.", "The energy of Ni(CH2CHCH2)Cp → NiHCp + CH2CCH2 by ωB97M(2) lies 97 kJ/mol outside the other functionals' 267 to 313 (all electronic). Either side may be wrong."]}}, "AlCl3": {"fastest_at_400_°C": "AlCl3 → AlCl2 + Cl", "log10 of a ceiling on the calculated channels' forward rate per second at 200, 300 and 400 °C": {"ωB97M-V": [-40.4, -30.4, -24.0], "PBE0-D3(BJ)": [-38.6, -28.8, -22.6], "r²SCAN-D4": [-38.8, -29.1, -22.9], "ωB97M(2)": [-39.3, -29.6, -23.4], "CCSD(T)": [-39.3, -29.6, -23.4]}, "notes_on_the_results": {"doubts": ["The splitting of Al2Cl6 isn't counted as decomposition. In ωB97M-V, 0.134% of the formula units in 10 Pa are single AlCl3 at 100 °C, and 99.8% at 400 °C. The total lacks their reactions with each other, and the oligomers' own channels."]}}, "H2": {"fastest_at_400_°C": "H2 → 2 H", "log10 of a ceiling on the calculated channels' forward rate per second at 200, 300 and 400 °C": {"ωB97M-V": [-39.8, -31.6, -25.8], "PBE0-D3(BJ)": [-38.0, -30.1, -24.5], "r²SCAN-D4": [-39.4, -31.3, -25.6], "ωB97M(2)": [-39.8, -31.6, -25.8], "CCSD(T)": [-40.2, -31.9, -26.1]}}}}, "simulated_growth": {"about": "Simulated every 25 °C. Growth is the metal's atoms a nm² in the last cycle, and counts from 0.15. It's unlimited, as in chemical vapour deposition, if it's over 30 or if a dose of the precursor by itself still deposits over a quarter as much after 200 to 1,900 s of it, on the shared steps, which lack any traps or routes that this cycle's add. That deposit may then still be changing, by tenfold or more. What one reactant deposits otherwise is named at about that share, and etching is a net loss of the metal. Such rates assume an endless supply of gas. Self-limited growth needn't be saturated, since the cycle may clear the residues that stop a reactant by itself. A window is where growth is self-limited, the metal's share of the deposit is within 9 at.% of the film's, the precursor doesn't go on depositing with its residues, and no foreign solid is named. One is named only if it's favoured at the end of every dose (in unlimited growth, of the precursor's), among the elements and the incomplete set of compounds, nearly all binary, that were calculated. The face also has to hold over one atom a nm² of each of its foreign elements, even if only in whole ligands, so a solid may be favoured within a window too. Of several, the one that gains most for each of its atoms is named, though another may be more stable. All four functionals put every checked deposition from a halide, a carbonyl or RuO4 too far uphill, by about half of its enthalpy's mean size, so a lack of growth, or etching, may be false even where they agree.", "doubt": "Any metal from the precursor by itself grows at this compound face's rates, though it would soon cover the face, so such growth may be false. As the precursor lands, a ligand already lets go of much of its hold on the metal, so its binding includes that, and its first barriers aren't those of the whole molecule. Whether a search finds such a form is partly chance, and can make similar precursors' binding differ by over 2 eV. The precursor's carbon has no sink in the model's main runs, so any that stays shuts the face, and limits the growth by assumption. A lack of deposition by the precursor alone, or a window's upper end, is therefore no sign that it's stable. In the other limit, if its carbon can also become graphite with no barrier, which may be too easy, the precursor alone first goes on depositing at 450 °C in rev-vdW-DF2. Only bare C atoms and chains become graphite, so any other fragments can jam the face, and delay that by over 100 K.", "rev-vdW-DF2": {"outcomes": {"50 to 75 °C": "no growth of NiAl", "100 to 325 °C": "no growth of NiAl, with solid C favoured", "350 to 525 °C": "self-limited growth, off the film's composition, with solid C favoured", "550 °C": "self-limited growth, off the film's composition, with solid C favoured; the precursor by itself deposits more if its residues can form Ni3C (which is unstable to its elements at 300 °C, and so stands for an impure film)", "575 to 650 °C": "unlimited growth, off the film's composition, with solid C favoured; the precursor by itself deposits more if its residues can form Ni3C (which is unstable to its elements at 300 °C, and so stands for an impure film)"}, "°C": [100, 150, 200, 250, 300, 350, 400], "Ni in a cycle": [0, 0, 0, 0.013, 0.068, 0.38, 0.83], "Al in a cycle": [0, 0, 0, 0.013, 0.068, 0.23, 0.5], "Ni from the precursor alone, with no sink for its carbon": [0, 0, 0, 0, 0, -0.0083, 0], "Ni from the precursor alone, if its residues can form solids, and its carbon graphite, with no barrier": [0, 0, 0, 0, 0, -0.034, 0.026], "still_changing_in_the_last_cycle": "350 °C", "earlier_cycles_that_did_grow_where_the_last_doesn't,_if_ten_or_more": {"325 °C": 12}, "C left in broken ligands by its first dose": [9.6, 10, 12, 13, 14, 14, 13], "at_325_°C_where_the_cycles_give_no_growth": {"left_on_each_nm2": {"Cl*": 8.0, "CHCHCH*": 4.5, "Ni*": 4.0}, "most_limiting_step": "None was confirmed. Making Cl* + H* → HCl(g) ten times faster both ways raises the growth a few cycles later from 0.1 to 0.35, the most of 24 tried that pile up no residue, but that gain fades. Over the last 20 of 200 more cycles the mean growth is 0.12 with that haste, and 0.1 without. No other step was followed so long."}}, "r²SCAN+rVV10": {"outcomes": {"50 to 100 °C": "no growth of NiAl", "125 to 375 °C": "no growth of NiAl, with solid C favoured", "400 to 600 °C": "self-limited growth, off the film's composition, with solid C favoured", "625 °C": "self-limited growth, off the film's composition, with solid C favoured; the precursor by itself deposits more if its residues can form Ni3C (which is unstable to its elements at 300 °C, and so stands for an impure film)", "650 °C": "unlimited growth, off the film's composition, with solid C favoured; the precursor by itself deposits more if its residues can form Ni3C (which is unstable to its elements at 300 °C, and so stands for an impure film)"}, "°C": [100, 150, 200, 250, 300, 350, 400], "Ni in a cycle": [0, 0, 0.0074, 0.018, 0.013, 0.049, 0.48], "Al in a cycle": [0, 0, 0.0077, 0.018, 0.018, 0.049, 0.3], "Ni from the precursor alone, with no sink for its carbon": [0, 0, 0, 0, 0, 0, 0.0055], "Ni from the precursor alone, if its residues can form solids, and its carbon graphite, with no barrier": [0, 0, 0, 0, 0, 0, 0.016], "still_changing_in_the_last_cycle": "300 °C", "earlier_cycles_that_did_grow_where_the_last_doesn't,_if_ten_or_more": {"350 °C": 21, "375 °C": 27}, "C left in broken ligands by its first dose": [9.6, 10, 11, 13, 14, 14, 14], "at_375_°C_where_the_cycles_give_no_growth": {"left_on_each_nm2": {"Cl*": 8.0, "CHCHCH*": 4.5, "Al*": 0.32}, "most_limiting_step": "CHCHC* → C2H2* + C*, in the dose and purge of AlCl3. Its barrier on the bare face is 0.99 eV. Made ten times faster both ways, it raises the growth a few cycles later from 0.11 to 0.2, the most of 21 tried that pile up no residue. Over the last 20 of 200 more cycles the mean growth is 0.22 with that haste, and 0.11 without."}}, "optB88-vdW": {"outcomes": {"50 to 75 °C": "no growth of NiAl", "100 to 325 °C": "no growth of NiAl, with solid C favoured", "350 °C": "self-limited growth, off the film's composition, with solid C favoured", "375 °C": "no growth of NiAl, with solid C favoured", "400 to 550 °C": "self-limited growth, off the film's composition, with solid C favoured", "575 to 600 °C": "self-limited growth, off the film's composition, with solid C favoured; the precursor by itself deposits more if its residues can form Ni3C (which is unstable to its elements at 300 °C, and so stands for an impure film)", "625 to 650 °C": "unlimited growth, off the film's composition, with solid C favoured; the precursor by itself deposits more if its residues can form Ni3C (which is unstable to its elements at 300 °C, and so stands for an impure film)"}, "°C": [100, 150, 200, 250, 300, 350, 400], "Ni in a cycle": [0, 0, 0, 0.012, 0.042, 0.29, 0.23], "Al in a cycle": [0, 0, 0, 0, 0.026, 0.14, 0.14], "Ni from the precursor alone, with no sink for its carbon": [-0.0077, 0, 0, 0, 0, -0.0096, 0], "Ni from the precursor alone, if its residues can form solids, and its carbon graphite, with no barrier": [-0.0077, 0, 0, 0, 0, 0.017, 0.061], "still_changing_in_the_last_cycle": "250 °C", "earlier_cycles_that_did_grow_where_the_last_doesn't,_if_ten_or_more": {"325 °C": 11, "375 °C": 28}, "C left in broken ligands by its first dose": [6.8, 10, 13, 14, 14, 14, 13], "at_325_°C_where_the_cycles_give_no_growth": {"left_on_each_nm2": {"Cl*": 8.1, "Ni*": 7.3, "CHCHCH*": 4.6, "NiCl2*": 0.2}}}, "RPBE": {"outcomes": {"50 to 100 °C": "no growth of NiAl", "125 to 325 °C": "no growth of NiAl, with solid C favoured", "350 °C": "self-limited growth, with solid C favoured", "375 to 525 °C": "self-limited growth, off the film's composition, with solid C favoured", "550 °C": "self-limited growth, off the film's composition, with solid C favoured; the precursor by itself deposits more if its residues can form Ni3C (which is unstable to its elements at 300 °C, and so stands for an impure film)", "575 °C": "etching, with solid C favoured; the precursor by itself deposits more if its residues can form Ni3C (which is unstable to its elements at 300 °C, and so stands for an impure film)", "600 to 650 °C": "etching, with solid C favoured; a dose converts or removes nearly all of the main solid within reach, so the amounts may depend on that assumed depth; the precursor by itself deposits more if its residues can form Ni3C (which is unstable to its elements at 300 °C, and so stands for an impure film)"}, "°C": [100, 150, 200, 250, 300, 350, 400], "Ni in a cycle": [0, 0.013, 0, 0.0061, 0.011, 0.16, 0.95], "Al in a cycle": [0, 0.013, 0, 0.0062, 0.011, 0.15, 0.56], "Ni from the precursor alone, with no sink for its carbon": [0, 0, 0, 0, 0, -0.0076, 0], "Ni from the precursor alone, if its residues can form solids, and its carbon graphite, with no barrier": [0, 0, 0, 0, 0, -0.014, 0.017], "still_changing_in_the_last_cycle": "175 °C", "C left in broken ligands by its first dose": [9.6, 12, 12, 12, 12, 12, 12], "at_325_°C_where_the_cycles_give_no_growth": {"left_on_each_nm2": {"Ni*": 7.0, "CHCHCH*": 3.9, "Cl*": 3.9, "NiCl*": 0.73}, "most_limiting_step": "None was confirmed. Making Cl* + H* → HCl(g) ten times faster both ways raises the growth a few cycles later from 0.031 to 0.23, the most of 19 tried that pile up no residue, but that gain fades. Over the last 20 of 200 more cycles the mean growth is 0.036 with that haste, and 0.032 without. No other step was followed so long."}}, "rev-vdW-DF2, if every adsorbate crowds every other": {"50 to 125 °C": "no growth of NiAl", "150 to 425 °C": "no growth of NiAl, with solid C favoured", "450 to 475 °C": "self-limited growth, off the film's composition, with solid C favoured", "500 °C": "unlimited growth, off the film's composition, with solid C favoured; the precursor by itself deposits more if its residues can form Ni3C (which is unstable to its elements at 300 °C, and so stands for an impure film)", "525 °C": "unlimited growth, off the film's composition, with solid C favoured; a dose converts or removes nearly all of the main solid within reach, so the amounts may depend on that assumed depth; the precursor by itself deposits more if its residues can form Ni3C (which is unstable to its elements at 300 °C, and so stands for an impure film)", "550 to 650 °C": "unlimited growth, off the film's composition, with solid C favoured"}, "rev-vdW-DF2, if a metal atom can join or leave the film with one halogen, as at a kink": {"50 to 75 °C": "no growth of NiAl", "100 to 325 °C": "no growth of NiAl, with solid C favoured", "350 to 525 °C": "self-limited growth, off the film's composition, with solid C favoured", "550 °C": "self-limited growth, off the film's composition, with solid C favoured; the precursor by itself deposits more if its residues can form Ni3C (which is unstable to its elements at 300 °C, and so stands for an impure film)", "575 to 650 °C": "unlimited growth, off the film's composition, with solid C favoured; the precursor by itself deposits more if its residues can form Ni3C (which is unstable to its elements at 300 °C, and so stands for an impure film)"}}, "one_simulated_cycle": {"about": "Cycle 91 of rev-vdW-DF2's simulation at 375 °C, on each nm². Only the largest amounts are given.", "doses": [{"dose": "Ni(CH2CHCH2)Cp", "gases_given_off_less_taken_up": {"H2(g)": 0.53, "Ni(CH2CHCH2)Cp(g)": -0.47, "AlCp(g)": 0.41, "C2H2(g)": 0.082, "CpH(g)": 0.02}, "left_after_its_purge": {"Ni*": 8.2, "C*": 6.3, "Cl*": 5.9, "CHCHCH*": 1.3, "NiCl2*": 0.4, "NiCl*": 0.31}, "change_in_solids": {"NiAl(s)": -0.17, "Ni5Al3(s)": -0.095, "Ni3Al(s)": 0.046}}, {"dose": "AlCl3", "gases_given_off_less_taken_up": {"AlCl3(g)": -0.71, "HCl(g)": 0.45, "C2H2(g)": 0.29, "H2(g)": 0.037, "AlCl(g)": 0.021, "[AlCl3]2(g)": -0.0089}, "left_after_its_purge": {"Cl*": 8.3, "Ni*": 7.7, "C*": 6.7, "CHCHCH*": 0.81, "NiCl2*": 0.21, "CHCHCHCCH*": 0.15}, "change_in_solids": {"Ni5Al3(s)": 0.2, "NiAl(s)": 0.13, "Ni3Al(s)": -0.04}}, {"dose": "H2", "gases_given_off_less_taken_up": {"H2(g)": -1.8, "HCl(g)": 1.7, "CH4(g)": 0.36, "CpH(g)": 0.09, "C2H4(g)": 0.015}, "left_after_its_purge": {"Ni*": 7.5, "Cl*": 6.2, "C*": 6.2, "CHCHCH*": 0.91, "NiCl2*": 0.27, "NiCl*": 0.21}, "change_in_solids": {"NiAl(s)": 0.054}}]}, "simulated_window_up_to_400_°C": {"rev-vdW-DF2": "none", "r²SCAN+rVV10": "none", "optB88-vdW": "none", "RPBE": "none", "agreement": "No functional has one.", "rev-vdW-DF2, if every adsorbate crowds every other": "none", "rev-vdW-DF2, if the steps whose tops weren't found have no barrier": "none", "rev-vdW-DF2, if a metal atom can join or leave the film with one halogen, as at a kink": "none", "self-limited growth, without the window's other conditions": {"rev-vdW-DF2": "350 to 400 °C", "r²SCAN+rVV10": "400 °C", "optB88-vdW": "350 and 400 °C", "RPBE": "350 to 400 °C"}}}